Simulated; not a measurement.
{"formula": "Ce2Br5F2", "space_group": "Cmmm", "property": "plasma frequency and Fermi velocity", "method": {"name": "r²SCAN+U (U = 1 eV on Ce)", "program": "The DFT code and BoltzTraP2 26.3.1", "known_error": "In our tests on 28 metals, its plasma frequencies missed the measured ones by 13% in the median and were mostly too high, most of all in the magnets Fe and FeSn, at 1.7 and 2.6 times the measured."}, "notes": ["BoltzTraP2 interpolated the bands from 506 irreducible k-points. The sums over the Fermi surface are at 300 K, without spin–orbit coupling, averaged over magnetic domains. The plasma frequency is Drude's, unscreened. All electrons are taken to have one mean free path λ, which isn't calculated. Correlations that make electrons heavier are left out.", "These figures depend on the U, and this method can leave a real Mott insulator metallic.", "These are the figures of the magnetic order that is given, and can change much with that order.", "Where Ce's 4f states lie at the Fermi level, their correlation can make the real velocity and plasma frequency far lower.", "The remaining notes are on the crystal's structure and ground state.", "r²SCAN+U can choose the wrong magnetic order, or give one to a crystal that really has none."], "caution": "Some of these results are doubtful; see the notes after them.", "structure": {"cell": {"a": 9.031, "b": 14.811, "c": 4.509}, "sites": [["Ce", "4i", 0, 0.1992, 0], ["Br", "2a", 0, 0, 0], ["Br", "8p", 0.189, 0.3604, 0], ["F", "4j", 0, 0.1985, 0.5]], "relaxed_in": "r²SCAN+U (U = 1 eV on Ce)", "starting_structure": "a calculated one, made by putting other elements into a structure from the Materials Project or the Crystallography Open Database and relaxing it with the learned potential PET-OMat"}, "values": {"plasma_frequency_eV": 0.23, "rms_fermi_velocity_1e5_m_per_s": 0.29, "resistivity_times_mean_free_path_1e-16_ohm_m2": 367, "lowest_plasma_frequency_eV": 0.12, "highest_plasma_frequency_eV": 0.29, "resistivity_times_mean_free_path_along_best_axis_1e-16_ohm_m2": 231, "resistivity_times_mean_free_path_along_worst_axis_1e-16_ohm_m2": 774, "spin_polarisation_of_current_percent": 47}, "ground_state": {"method": "r²SCAN+U", "program": "dft", "energy_above_hull_meV_per_atom": 88, "magnetic_order": "ferromagnetic", "kind_of_order_is_decided_in_this_method": false}, "notes_on_the_results": {"notes": ["The plasma frequency is 0.29 eV along a, 0.25 along b and 0.12 along c, with a root mean square of 0.23.", "The resistivity times λ is 231 × 10⁻¹⁶ Ω m² along b, 392 along a and 774 along c, with a harmonic mean of 367.", "The mean plasma frequency is 0.20 eV for the majority spin and 0.12 eV for the minority spin, which add in squares. In these sums the two spins have 0.83 and 0.01 states per eV and atom, with root-mean-square velocities of 0.25 and 1.24 × 10⁵ m/s. With one relaxation time, the current's spin polarisation is 47%, in favour of the majority spin.", "A plasma frequency under 0.2 eV may be mostly the k-mesh's noise.", "The remaining notes are on the crystal's structure and ground state.", "The magnetic order is undecided, since the lowest states are too close to rank with confidence.", "The crystal comes out as a metal with its U, which suits insulators: a U favours moments, and an order of charges or orbitals that would open a gap can be missed."]}, "run_times": {"this_property": ["r²SCAN+U single point with band energies, 5 runs (9 atoms, 384 k-points, spin-polarised): from 79 s (bands at 222 k-points) to 2.7 min (bands at 320 k-points) on 16 vCPUs (Intel Xeon), summing to 11 min.", "BoltzTraP2, band interpolation and Boltzmann transport, 3 runs (9 atoms, 6 bands): from 2 s (78 irreducible k-points) to 4 s (506 irreducible k-points) on 4 vCPUs, summing to 8 s.", "Together these used 2.9 vCPU-hours."]}}